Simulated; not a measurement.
{"formula": "Sr2CuTeS5", "space_group": "Cmc2_1", "property": "electric field gradients and quadrupole couplings", "method": {"name": "r²SCAN", "program": "dft", "known_error": "In our tests on 74 crystals, none a known magnet or with a U, 83 quadrupole couplings lay typically 10% from the measured ones, but small ones can be far off, and in four salts with nearly degenerate d orbitals Fe's Mössbauer splittings were mostly 1.6 to 3 times too large."}, "notes": ["The gradients are for atoms at rest. Vzz is the tensor's principal value of largest size. A coupling is the size of eQVzz/h, for the isotope's tabulated quadrupole moment Q (Stone, IAEA, INDC(NDS)-0833, 2021). A site's number counts its element's sites in the structure's order.", "Spin–orbit coupling is left out, which can move the gradients at and beside Te. In our tests it moved some heavy elements' by next to nothing, and Bi's in Bi₂Se₃ by over half.", "The gradients are those of the magnetic state, whose order, uneven filling of the orbitals or slight distortion can give a site a gradient or an asymmetry that the structure's symmetry forbids. Where it makes a site's atoms differ, the largest is given. An NQR line leaves out the hyperfine field of that order, which would split it.", "The remaining notes are on the crystal's structure and ground state.", "r²SCAN can choose the wrong magnetic order, or give one to a crystal that really has none."], "caution": "Some of these results are doubtful; see the notes after them.", "values": {"sites": {"Sr1": {"Vzz_1e21_V_per_m2": 4.5, "asymmetry": 0.93, "isotope": "87Sr", "quadrupole_coupling_size_MHz": 33.2, "highest_NQR_line_MHz": 5.13}, "Sr2": {"Vzz_1e21_V_per_m2": 5.36, "asymmetry": 0.49, "isotope": "87Sr", "quadrupole_coupling_size_MHz": 39.5, "highest_NQR_line_MHz": 6.46}, "Cu": {"Vzz_1e21_V_per_m2": 3.5, "asymmetry": 0.4, "Vzz_axis": "towards a neighbouring S", "isotope": "63Cu", "quadrupole_coupling_size_MHz": 18.6, "highest_NQR_line_MHz": 9.55}, "Te": {"Vzz_1e21_V_per_m2": -12.6, "asymmetry": 0.63}, "S1": {"Vzz_1e21_V_per_m2": 4.5, "asymmetry": 0.77, "isotope": "33S", "quadrupole_coupling_size_MHz": 7.55, "highest_NQR_line_MHz": 4.13}, "S2": {"Vzz_1e21_V_per_m2": -12.4, "asymmetry": 0.31, "isotope": "33S", "quadrupole_coupling_size_MHz": 20.8, "highest_NQR_line_MHz": 10.6}, "S3": {"Vzz_1e21_V_per_m2": -12.4, "asymmetry": 0.29, "isotope": "33S", "quadrupole_coupling_size_MHz": 20.8, "highest_NQR_line_MHz": 10.5}, "S4": {"Vzz_1e21_V_per_m2": 18.6, "asymmetry": 0.13, "isotope": "33S", "quadrupole_coupling_size_MHz": 31.2, "highest_NQR_line_MHz": 15.6}, "S5": {"Vzz_1e21_V_per_m2": 11.8, "asymmetry": 0.18, "isotope": "33S", "quadrupole_coupling_size_MHz": 19.8, "highest_NQR_line_MHz": 9.93}}}, "structure": {"cell": {"a": 4.016, "b": 17.519, "c": 11.959}, "sites": [["Sr", "4a", 0, 0.1122, 0], ["Sr", "4a", 0, 0.1197, 0.3777], ["Cu", "4a", 0, 0.4734, 0.2407], ["Te", "4a", 0, 0.2081, 0.684], ["S", "4a", 0, 0.0317, 0.673], ["S", "4a", 0, 0.2882, 0.0321], ["S", "4a", 0, 0.2936, 0.3362], ["S", "4a", 0, 0.3482, 0.6875], ["S", "4a", 0, 0.4994, 0.9218]], "relaxed_in": "r²SCAN", "starting_structure": "a calculated one from the Alexandria database"}, "ground_state": {"method": "r²SCAN", "program": "dft", "energy_above_hull_meV_per_atom": 69, "magnetic_order": "antiferromagnetic"}, "notes_on_the_results": {"notes": ["By Löwdin's projections, Cu's d orbitals hold 9.58 electrons, and dxy + dx²−y² − (dxz + dyz)/2 − dz² is +0.12, with z along the axis of Vzz. These counts move charge from anions to cations, so they compare only between sites with like neighbours, and to about 0.03 electron. A positive imbalance makes Vzz more positive, but uneven p orbitals, which aren't counted, often outweigh it.", "Where the asymmetry is near 1, Vzz's sign and axis say little.", "The remaining notes are on the crystal's structure and ground state.", "Only some starts reach its moments, and DFT often gives such a metal moments that the real one lacks, so this one's may not be real.", "The ground state's band edges weren't searched for again with spin–orbit coupling, so its gap with that may be too wide.", "In r²SCAN, a gap as narrow as this crystal's is often half the real one, or less."]}, "run_times": {"this_property": ["r²SCAN single point with electric field gradients, 2 runs (36 atoms, spin-polarised): 2.4 min (72 k-points) and 3.5 min (120 k-points) on 16 vCPUs (AMD EPYC).", "r²SCAN single point (36 atoms, 120 k-points, spin-polarised): 4.1 min on 16 vCPUs (AMD EPYC).", "Together these used 2.7 vCPU-hours."]}}